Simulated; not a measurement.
{"formula": "Zr4InSi", "space_group": "P4/mcc", "property": "electric field gradients and quadrupole couplings", "method": {"name": "r²SCAN", "program": "dft", "known_error": "In our tests on 74 crystals, 83 quadrupole couplings of various elements lay typically 10% from the measured ones, and within 25% four times in five, though small ones can be far off."}, "notes": ["The gradients are for atoms at rest. Vzz is the tensor's principal value of largest size. A coupling is the size of eQVzz/h, for the isotope's tabulated quadrupole moment Q (Stone, IAEA, INDC(NDS)-0833, 2021).", "Spin–orbit coupling is left out, which can move the gradients at and beside In. In our tests it moved some heavy elements' by next to nothing, and Bi's in Bi₂Se₃ by over half."], "caution": "Some of these results are doubtful; see the notes after them.", "values": {"sites": {"Zr": {"Vzz_1e21_V_per_m2": 6.31, "asymmetry": 0.32, "isotope": "91Zr", "quadrupole_coupling_size_MHz": 26.8, "highest_NQR_line_MHz": 7.89}, "In": {"Vzz_1e21_V_per_m2": 8.12, "asymmetry": 0.0, "Vzz_axis": "along c (towards a neighbouring In)", "isotope": "115In", "quadrupole_coupling_size_MHz": 152, "highest_NQR_line_MHz": 25.3}, "Si": {"Vzz_1e21_V_per_m2": 5.07, "asymmetry": 0.0}}}, "structure": {"cell": {"a": 6.776, "c": 5.53}, "sites": [["Zr", "8m", 0.1662, 0.36, 0], ["In", "2a", 0, 0, 0.25], ["Si", "2c", 0.5, 0.5, 0.25]], "relaxed_in": "r²SCAN", "starting_structure": "a guess, made by putting other elements into a known structure and scaling its cell"}, "ground_state": {"method": "r²SCAN", "program": "dft", "energy_above_hull_meV_per_atom": 63, "magnetic_order": "none"}, "notes_on_the_results": {"notes": ["By Löwdin's projections, In's p orbital along the axis of Vzz holds 0.74 electrons, and the two across it 0.96 each on average. These counts move charge from anions to cations, so they compare only between sites with like neighbours, and to about 0.03 electron. In our tests such counts followed large changes of a gradient, but not always those of about 10%.", "At Zr and Si, a coarser mesh of k-points may change the gradient by up to a quarter, or by 0.04 × 10²¹ V/m² where it is small."]}, "run_times": {"this_property": ["r²SCAN single point with electric field gradients (12 atoms, 768 k-points): 9 s on 16 vCPUs (AMD EPYC).", "r²SCAN single point with electric field gradients (12 atoms, 360 k-points): 15 s on 4 vCPUs (AMD EPYC).", "r²SCAN single point (12 atoms, 360 k-points): 25 s on 4 vCPUs (AMD EPYC).", "Together these used 5.1 vCPU-minutes."]}}